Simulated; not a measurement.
{"formula": "C2H8Cl5Hg2N", "space_group": "P2_1/c", "property": "band gap", "method": {"name": "HSE06, without phonons or spin–orbit coupling, but for the values that name the coupling", "program": "dft", "known_error": "In our tests on 150 semiconductors to which it gave 1 to 4 eV, HSE06 missed the measured gap by 0.3 eV on average, and was up to about 1 eV too narrow in ionic ones."}, "notes": ["HSE06's band edges were sought on its k-mesh, at points where the ground state's bands lie at or near their edges, and where its own levels pointed to a narrower gap. So a place that symmetry doesn't fix is usually taken from those bands, and is only rough.", "The change that spin–orbit coupling makes to the gap is from HSE06 made self-consistent with it.", "Coordinates of k are in the reciprocal axes of the conventional cell."], "values": {"band_gap_eV": 3.78, "gap_type": "indirect", "valence_top_at": "near k = (0, 0.2, 0)", "conduction_bottom_at": "Γ", "least_direct_gap_eV": 3.82, "least_direct_gap_at": "Γ", "band_gap_with_spin_orbit_eV": 3.75, "least_direct_gap_with_spin_orbit_eV": 3.79}, "structure": {"cell": {"a": 10.381, "b": 6.867, "c": 16.427, "beta": 112.01}, "sites": [["N", "4e", 0.0984, 0.1863, 0.1535], ["H", "4e", -0.0074, 0.5508, 0.6803], ["H", "4e", 0.0377, 0.1819, 0.5293], ["H", "4e", 0.0795, 0.6007, 0.6073], ["H", "4e", 0.0438, 0.2144, 0.6747], ["H", "4e", 0.079, 0.537, 0.4295], ["H", "4e", 0.1925, 0.1746, 0.0606], ["H", "4e", 0.1964, 0.0921, 0.6091], ["H", "4e", 0.1898, 0.1556, 0.2055], ["Hg", "4e", 0.3347, 0.6158, 0.9068], ["Hg", "4e", 0.496, 0.1026, 0.8545], ["C", "4e", 0.0166, 0.0041, 0.1257], ["C", "4e", 0.1339, 0.2213, 0.5828], ["Cl", "4e", 0.1115, 0.4641, 0.8551], ["Cl", "4e", 0.2782, 0.7261, 0.5571], ["Cl", "4e", 0.2686, 0.5414, 0.2966], ["Cl", "4e", 0.4049, 0.0478, 0.269], ["Cl", "4e", 0.4351, 0.2452, 0.5199]], "relaxed_in": "r²SCAN+rVV10", "starting_structure": "a calculated one from the Materials Project"}, "ground_state": {"method": "r²SCAN+rVV10", "program": "dft", "energy_above_hull_meV_per_atom": 42, "band_gap_eV": 2.94, "band_gap_with_spin_orbit_eV": 2.9, "magnetic_order": "none"}, "notes_on_the_results": {"notes": ["At their nearest, the two edges' k-points lie 0.18 Å⁻¹ apart."]}, "run_times": {"this_property": ["HSE06 single point with band energies, 2 runs (72 atoms): 30 s (4 k-points, bands at 1 k-point) and 52 s (9 k-points, bands at 8 k-points) on 32 vCPUs (AMD EPYC).", "HSE06+SOC single point with band energies (72 atoms, 4 k-points, bands at 1 k-point): 2.8 min on 32 vCPUs (AMD EPYC).", "Together these used 2.2 vCPU-hours."]}}